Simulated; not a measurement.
{"formula": "SrBi2Ta2O9", "space_group": "Cmc2_1", "property": "point defect", "of": {"defect": "Sn on Bi's site"}, "method": {"name": "r²SCAN supercell at one k-point, searched from several starting structures in PBEsol, corrected for its size, and set against HSE06's band edges, with the energies of the states that are stable or nearly so from a larger supercell of 252 atoms", "program": "VASP 6.6.1, with our DFT code for the band edges and the permittivity, and pydefect 0.10.1 for the correction", "known_error": "Twenty donors' levels were 0.15 eV from measured ones on average, but the seven deeper than 0.1 eV were 0.4 off and the worst 1.4; formation energies were 0.5 eV off for Schottky and Frenkel pairs, nearly all in halides, and a like calculation of neutral oxygen vacancies was 0.8 eV off; those tests had no larger supercell."}, "notes": ["Charges from +1 to −1 were calculated, in a supercell of 112 atoms whose images lie 11.1 Å apart. There, at one mean-value k-point, away from Γ, VASP relaxed 15 defect structures with PBEsol, and then, with r²SCAN, the best at each charge that the defect held. A relaxation stops, often at its first step in the second functional, once it is predicted to gain under 4 meV more in the first or 8 meV in the second, and that gain is counted. One that runs out of steps may have up to 50 meV left. The size correction (after Kumagai and Oba) uses a static permittivity of 66 to 86 by axis.", "Only the nearest neighbours are listed, so longer bonds may be left out. In such a compound of Bi and Ta, HSE06's gap may be too wide as well as too narrow, and the levels' depths err with it. The edges' error also passes into the formation energies of charged states, and of those with a shallow or localised carrier."], "values": {"host_band_gap_eV": 3.75, "stable_charges": [1, -1], "transition_levels": [{"charges": "+1/-1", "above_valence_band_eV": 2.42, "below_conduction_band_eV": 1.33}], "formation_energy_with_fermi_level_at_valence_band_top_eV": {"+1": -0.83, "0": 1.77, "-1": 4.01}, "formation_energy_with_fermi_level_in_mid_gap_eV": 1.04, "growth_for_these_energies": {"favours_the_defect": "most", "chemical_potentials_from_elements_at_0_K_eV": {"Sn": -1.1, "Bi": 0.0}, "in_equilibrium_with": ["elemental Bi", "solid SnO₂ from the Materials Project", "solid SrTa₂O₆ from the Materials Project"]}, "capture_of_a_carrier": {"charge_before": -1, "captures": "hole", "zero_phonon_line_eV": 2.23, "relaxation_energy_eV": 1.18, "mean_phonon_energy_meV": 43, "huang_rhys_factor": 27.4, "classical_barrier_to_nonradiative_capture_eV": 0.24, "emission_peak_if_radiative_eV": 1.06, "emission_width_at_300_K_eV": 0.64}}, "structure": {"cell": {"a": 25.136, "b": 5.553, "c": 5.558}, "sites": [["Sr", "4a", 0, 0.2479, 0], ["Bi", "8b", 0.1999, 0.2819, 0.0865], ["Ta", "8b", 0.0833, 0.2521, 0.4971], ["O", "4a", 0, 0.2068, 0.4828], ["O", "8b", 0.0675, 0.491, 0.7453], ["O", "8b", 0.0836, 0.0132, 0.2252], ["O", "8b", 0.1567, 0.317, 0.4772], ["O", "8b", 0.2502, 0.0203, 0.2954]], "relaxed_in": "r²SCAN", "starting_structure": "a measured one from the Crystallography Open Database"}, "ground_state": {"method": "r²SCAN", "program": "our DFT code", "energy_above_hull_meV_per_atom": 0, "magnetic_order": "none"}, "notes_on_the_results": {"notes": ["Aligned by the mean electrostatic potential, HSE06's valence-band top lies 0.57 eV below r²SCAN's, and its conduction-band bottom 0.24 eV above r²SCAN's, whose gap is 2.93 eV with the supercell's settings. These values leave out spin–orbit coupling, which narrows the ground state's gap by 0.02 eV. Unless it is said below, a deep level stays put while those edges move, so its depth changes by that edge's shift.", "With r²SCAN, VASP also relaxed the states that are stable or nearly so in a larger supercell, of 252 atoms whose images lie 15.1 Å apart, and corrected them likewise. That changed their energies by +0.03 eV at +1, 0.00 eV at 0 and −0.04 eV at −1. The results include those changes, while the structures, the relaxation that follows a capture and any other state's energy are the first cell's. Counting from the valence-band top, the first cell alone gave (+1/−1) at 2.45 eV.", "The level (+1/−1) takes more than one electron at once (negative U), and there the charge 0 lies 0.19 eV higher.", "At a charge of −1, it has 6 O at 2.21 to 2.73 Å, where Bi had 6 O at 2.16 to 2.65 Å. At a charge of +1, it has 6 O at 2.04 to 2.32 Å, where Bi had 5 O at 2.16 to 2.55 Å, and lies 0.3 Å off the site.", "At a charge of −1 the defect can capture a hole from the valence-band top, which frees 2.23 eV. The atoms then move, by 4.9 amu^½ Å in mass-weighted distance, and give 1.18 eV to phonons, so the emission peaks at 1.06 eV. Of that relaxation, 0.30 eV is the correction for the cell's size, mostly for the ions' polarisation beyond it. The motion and its forces are only those within the cell. By the forces that set off that motion, the phonons' mean energy is 43 meV, and so the Huang–Rhys factor is 27. That makes the band 0.53 eV wide at half its height in the cold, and 0.64 eV at 300 K. The two states' parabolas cross 0.24 eV up, which is the classical barrier to capture without light. Any error in HSE06's gap passes into these energies. This capture is at the level (0/−1), 2.23 eV above the valence-band top and 1.52 eV below the conduction-band bottom. That isn't among the levels above, since the state at a charge of 0 misses being stable by 0.19 eV where it comes nearest. In that state, with one unpaired electron and 47% of the atoms' spin on one Sn, it has 5 O at 2.07 to 2.38 Å, where Bi had 5 O at 2.16 to 2.55 Å. Stiff modes rule the phonons' mean energy, so the Huang–Rhys factor is a lower bound. The hole is taken from its band's edge, though by this method it first traps itself in this crystal, by 0.62 eV, which would lower the zero-phonon line by as much. In our tests in GaN, this method's emission peaks were 0.15 to 0.9 eV too low.", "O₂ is taken as no richer than at 1000 K and 1 bar, and all else is at 0 K. With the Fermi level less than 0.83 eV above the valence-band top its energy is below zero, so it would form until it had pushed the Fermi level back.", "The remaining notes are on the crystal's structure and ground state.", "Without spin–orbit coupling, a wide gap in r²SCAN of an oxide of Bi is typically within about 10% of the measured edge of absorption."]}, "run_times": {"this_property": ["Our DFT code, r²SCAN single point (28 atoms, 36 k-points): 13 s on 4 vCPUs (AMD EPYC).", "Our DFT code, HSE06 single point with band energies (28 atoms, 36 k-points, bands at 3 k-points): 3.7 min on 16 vCPUs (AMD EPYC).", "Our DFT code, r²SCAN single point with band energies (28 atoms, 72 k-points, bands at 4 k-points): 10 s on 16 vCPUs (AMD EPYC).", "Our DFT code, r²SCAN DFPT Γ-point phonons, permittivity and Born charges with their ground state (28 atoms, 48 k-points, further k-points of its own for the field's response): 2.9 min on 16 vCPUs (AMD EPYC).", "pydefect, finite-size charge corrections, 17 runs: 2 to 4 s each on 4 vCPUs, summing to 39 s.", "Its runs, timed or not, include those on the perfect crystal, and any on an element, but not those behind its hull of competing phases."]}}